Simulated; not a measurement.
{"formula": "ErTc2", "space_group": "P6_3/mmc", "property": "Raman spectrum", "method": {"name": "harmonic modes at Γ, from force constants by perturbation theory in r²SCAN", "program": "Our DFT code, with our own scripts for the modes and their symmetries", "known_error": "In our tests on 8 metals, half of 23 measured Raman lines were met within 2.1%, but three were 13 to 15% off."}, "notes": ["The lines' areas aren't calculated.", "The k-points can move a metal's low modes far: in our tests a denser mesh raised one by half in one metal, and made a large imaginary one real in another.", "Our tests of these vibrations against measurement had no crystal with a partly filled 4f shell in the core.", "The remaining notes are on the crystal's structure and ground state.", "Er is calculated as trivalent, with its 4f electrons held in the core, so their moment and levels are left out. Its PAW file is pslibrary's, regenerated with an added f projector that was set by agreement with VASP."], "caution": "Some of these results are doubtful; see the notes after them.", "values": {"lines_allowed_by_symmetry": 7, "strongest_line_cm-1": null, "strongest_line_percent_of_area": null, "strongest_line_efficiency_1e-9_per_cm_per_sr": null, "total_efficiency_1e-9_per_cm_per_sr": null, "lines": [{"frequency_cm-1": 78, "symmetry": "E2g", "kinetic_energy_and_motion": "Tc 99%"}, {"frequency_cm-1": 103, "symmetry": "E2g", "kinetic_energy_and_motion": "Er 58%, Tc 42%"}, {"frequency_cm-1": 130, "symmetry": "A1g", "kinetic_energy_and_motion": "Er 100%"}, {"frequency_cm-1": 131, "symmetry": "E1g", "kinetic_energy_and_motion": "Er 85%"}, {"frequency_cm-1": 145, "symmetry": "E1g", "kinetic_energy_and_motion": "Tc 85%"}, {"frequency_cm-1": 171, "symmetry": "E2g", "kinetic_energy_and_motion": "Tc 59%, Er 41%"}, {"frequency_cm-1": 247, "symmetry": "A1g", "kinetic_energy_and_motion": "Tc 100%"}], "optical_modes_by_where_symmetry_allows_them": {"Raman": "2A1g + 2E1g + 3E2g", "infrared": "2A2u + 3E1u", "neither Raman nor infrared": "A2g + 2B1g + B1u + 3B2u + 3E2u"}}, "structure": {"cell": {"a": 5.314, "c": 8.801}, "sites": [["Er", "4f", "1/3", "2/3", 0.0629], ["Tc", "2a", 0, 0, 0], ["Tc", "6h", 0.8285, 0.657, 0.25]], "relaxed_in": "r²SCAN", "starting_structure": "a calculated one from the Materials Project"}, "ground_state": {"method": "r²SCAN", "program": "our DFT code", "energy_above_hull_meV_per_atom": 0, "magnetic_order_without_4f_moments": "none"}, "notes_on_the_results": {"notes": ["In r²SCAN the crystal has no gap, so any laser would be in resonance.", "Its harmonic spectrum, by frozen waves, has a mode of 61i cm⁻¹ at M, so the crystal may distort at 0 K, and all of this is for the undistorted structure."]}, "run_times": {"this_property": ["Our DFT code, r²SCAN DFPT Γ-point phonons with their ground state (12 atoms, 600 k-points): 23 min on 16 vCPUs (Intel Xeon)."]}}